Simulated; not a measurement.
{"formula": "YCo12", "space_group": "I4/mmm", "property": "magnetocrystalline anisotropy and orbital moments", "method": {"name": "r²SCAN with spin–orbit coupling, in the projected form, by second variation, summed by tetrahedra, without the spins' canting", "program": "dft", "known_error": "On 20 ferromagnetic metals in our tests, given their measured structures and orders, it had the measured easy direction for 16 and the anisotropy constant within a factor of two for 10, but another order can reverse its sign. r²SCAN has no unique form for spins that can tilt. On 60 random magnets with small cells, in the DFT code but with smearing, older PAW data and coarser k-meshes, the spin–orbit part in its multicollinear form, which we trust less, differed from the projected form's by a median of 21%, and had the other sign for 6."}, "notes": ["The anisotropy field is 2K/M, the magnetic hardness is √(K/μ₀M²), and the bound on the energy product is for a coercivity as large as that field.", "The anisotropy is for 0 K, and includes the dipolar energy. We haven't tested the orbital moments against measurements.", "An element's sites are numbered as they come in the structure.", "The remaining notes are on the crystal's structure and ground state.", "r²SCAN puts the magnetic metals Cr, Fe and Co too low in energy beside many of their compounds, so one that has been made can seem unstable, most of all where that element is among its competing phases.", "r²SCAN can give a metal moments that are too large, or that the real one lacks, and can choose the wrong order."], "values": {"anisotropy_constant_MJ_per_m3": 0.15, "anisotropy_energy_meV_per_magnetic_atom": 0.013, "easy_axis": "c", "direction_is_clear_of_the_k_point_error": true, "anisotropy_field_T": 0.25, "magnetic_hardness_parameter": 0.28, "bound_on_the_energy_product_kJ_per_m3": 260, "spin_magnetisation_T": 1.55, "orbital_moments_μB": {"spins along c": {"Y": -0.02, "Co1": 0.084, "Co2": 0.093, "Co3": 0.079}, "spins along a": {"Y": -0.019, "Co1": 0.073, "Co2": 0.085, "Co3": 0.088}}}, "structure": {"cell": {"a": 8.25, "c": 4.615}, "sites": [["Y", "2a", 0, 0, 0], ["Co", "8f", 0.25, 0.25, 0.25], ["Co", "8i", 0.3603, 0, 0], ["Co", "8j", 0.2725, 0.5, 0]], "relaxed_in": "r²SCAN", "starting_structure": "a guess, made by putting other elements into another crystal's structure, and relaxing or resizing it with learned potentials"}, "ground_state": {"method": "r²SCAN", "program": "dft", "energy_above_hull_meV_per_atom": 14, "magnetic_order": "ferromagnetic"}, "notes_on_the_results": {"notes": ["Spin–orbit coupling is added to the collinear state by second variation. In r²SCAN the spin moments within atomic spheres are Y −0.27, Co1 1.96, Co2 1.98, Co3 1.87 μB.", "The easy axis is c. Spins at right angles to it, along a, cost 0.0127 meV per magnetic atom more, so K = 0.155 MJ/m³, to within about 0.021 from the k-points and how they are summed.", "In meV per magnetic atom, the energy along a less that along c is made of +0.0056 from spin–orbit coupling in second variation with smearing, +0.0034 from removing the smearing and +0.0037 from the dipolar fields between the atoms (without a sample's shape). Half the change in each element's spin–orbit energy is Y −0.0009, Co +0.0059. That splits what two elements cause together equally between them, and would add up to the first part if second order were exact. The shares leave out what removing the smearing adds, so they are at best a rough guide to which element causes the anisotropy.", "Orbital moments are means over a site's atoms, projected on orthogonalised (Löwdin) atomic orbitals, in second variation, and positive where parallel to the atom's spin.", "The dipolar part is summed over the spin density of the run without spin–orbit coupling. It leaves out each atom's field on itself, taking an atom to be all the points that lie nearest to it. With touching spheres as the atoms, it would be +0.0038 meV per magnetic atom, in place of +0.0037.", "In its projected form, r²SCAN sees the spin density only along the direction that is being tested, so a tilt of the spins away from that direction has no exchange field. Symmetry lets the spins cant when they lie along some of these directions. The projected form leaves out the energy of that canting, which can exceed the whole anisotropy, and reverse its sign.", "The finest k-mesh has 2,880 points. The directions' energies are summed on it by tetrahedra, which have no smearing but converge more slowly with the k-mesh. The density, the spin and orbital moments and the elements' shares have a Gaussian smearing of 0.1 eV. The PAW data and the cutoff, of 561 eV, are the defaults of the DFT code."]}, "run_times": {"this_property": ["r²SCAN single point (13 atoms, 360 k-points, spin-polarised): 58 s on 4 vCPUs (Intel Xeon).", "NumPy and SciPy, dipolar sum over the spin density: 11 s on 4 vCPUs (Intel Xeon).", "r²SCAN single point with force-theorem magnetic anisotropy, continued from the converged state (13 atoms, 360 k-points, 2,880-point k-mesh for the non-self-consistent bands, spin-polarised): 9.4 min on 4 vCPUs (Intel Xeon).", "Together these used 42 vCPU-minutes."]}}